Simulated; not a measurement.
{"formula": "PdAl", "space_group": "Pm-3m", "property": "relaxed structure and ground state", "method": {"name": "SCAN", "program": "VASP 6.6.1", "in_general": "The crystal is relaxed with density functional theory in VASP, a plane-wave PAW code, using SCAN, a meta-GGA functional, with spin. DFT starts from a learned potential's guess (PET-MAD or PET-OMat) where that lies near the starting structure, and from the starting structure too where the guess goes far. A few collinear magnetic orders are tried wherever a moment survives, and the relaxation keeps the starting symmetry unless such an order lowers it. All this is at 0 K, for perfectly ordered crystals, without zero-point energy, spin–orbit coupling, a Hubbard U or long-range dispersion forces. VASP gives the energies, forces and stresses, and our own optimiser moves the atoms and the cell, with the stress corrected for the finite cutoff."}, "values": {"volume_Å3_per_atom": 13.92, "density_g_per_cm3": 7.96, "formation_energy_eV_per_atom": -1.035, "band_gap_eV": 0.0, "magnetic_order": "none"}, "structure": {"cell": {"a": 3.031}, "sites": [["Pd", "1a", 0, 0, 0], ["Al", "1b", 0.5, 0.5, 0.5]], "relaxed_in": "SCAN", "starting_structure": "a calculated one from the Materials Project", "before_relaxation": {"space_group": "Pm-3m", "cell": {"a": 3.051}, "sites": [["Pd", "1a", 0, 0, 0], ["Al", "1b", 0.5, 0.5, 0.5]]}}, "notes_on_the_results": {"notes": ["Relaxed PdAl: space group Pm-3m, 2 atoms in the primitive cell, 13.92 Å³ per atom, 7.96 g/cm³", "Neighbours: Pd has 8 Al at 2.62 Å and 6 Pd at 3.03 Å. Al has 8 Pd at 2.62 Å and 6 Al at 3.03 Å.", "Formation energy: −1.035 eV per atom, from fcc Pd (space group Fm-3m, ferromagnetic in SCAN, unlike the real metal) and fcc Al (space group Fm-3m).", "Magnetism: no moments. No lower state came from starting with parallel spins.", "Band gap (SCAN): none, so it is a metal. The density of states at the Fermi level, averaged over about 0.1 eV, is 0.29 per eV per atom."]}, "run_times": {"this_calculation": ["VASP, SCAN single point, 3 runs (2 atoms, light settings): from 15 s (1,372 k-points) to 27 s (1,372 k-points, spin-polarised) on 4 vCPUs (Intel Xeon), summing to 64 s.", "The learned potential PET-OMat, finite-difference Hessian to precondition DFT's relaxation, 2 runs (2 atoms): 8 s each on 4 vCPUs (AMD EPYC).", "VASP, SCAN relaxation, 2 runs (2 atoms): 40 s (13×13×13 k-mesh, 2 steps) and 83 s (4,000 k-points, 3 steps) on 4 vCPUs (Intel Xeon).", "VASP, SCAN single point with band energies (2 atoms, 1,458 k-points, bands at 140 k-points): 41 s on 4 vCPUs (Intel Xeon).", "Together these used 16 vCPU-minutes."]}}